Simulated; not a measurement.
{"formula": "Mn7SiO12", "space_group": "I4_1/acd", "property": "the elastic constants, and the bulk, shear and Young's moduli", "method": {"name": "small strains, starting from the crystal as relaxed in LDA", "program": "our DFT code", "run_in": "LDA", "as_run": ["Our DFT code strained the relaxed crystal, in LDA."], "in_general": "The cell is strained slightly along each independent direction, its atoms are relaxed, and the elastic constants are read from the stresses, in the ground state's own method and magnetic order. The moduli are Hill's means for a dense polycrystal at 0 K. They say how a perfect crystal gives at first, and nothing of when it yields or breaks. Our DFT code, VASP or ABINIT gives the forces and stresses, and our own scripts fit the constants to them. Outside our DFT code they also relax the atoms, and they correct VASP's stress for its cutoff.", "caveats": ["The ground state's runs didn't search the filling of the open d or f shell, so a state of lower energy, perhaps with a gap, may have been missed."]}, "notes": ["Our DFT code strained the relaxed crystal, in LDA."], "values": {"bulk_modulus_in_GPa": 191, "shear_modulus_in_GPa": 73, "Young's_modulus_in_GPa": 195}, "structure": {"origin_choice": 2, "cell": {"a": 9.246, "c": 18.225}, "sites": [["Mn", "8b", 0, 0.25, 0.125], ["Mn", "16c", 0, 0, 0], ["Mn", "16e", 0.0418, 0, 0.25], ["Mn", "16f", 0.2263, 0.4763, 0.125], ["Si", "8a", 0, 0.25, 0.375], ["O", "32g", 0.073, 0.1273, 0.926], ["O", "32g", 0.0905, 0.1073, 0.694], ["O", "32g", 0.1518, 0.0604, 0.0563]], "relaxed_in": "LDA", "starting_structure": "a measured one from the Crystallography Open Database"}, "notes_on_the_results": {"notes": ["Elastic constants in GPa (atoms relaxed under strains of about 2%, x along a and y in the plane of a and b): C₁₁ = 266, C₁₂ = 145, C₁₃ = 149, C₃₃ = 306, C₄₄ = 88.4, C₆₆ = 62.6.", "A polycrystal, by Hill's mean: bulk modulus 191 GPa, shear modulus 73.1 GPa, Young's modulus 195 GPa, Poisson's ratio 0.33."]}, "run_times": {"this_calculation": ["Our DFT code, LDA relaxation in a fixed cell for the elastic constants, 5 runs (80 atoms, 5×5×5 k-mesh, spin-polarised): from 13 min (3 steps) to 82 min (9 steps) on 16 vCPUs, summing to 4.2 h."]}}